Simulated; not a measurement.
{"material": "amorphous Ta₅₇Ti₄₃ oxide", "family": "optical oxide films and glasses", "design": {"base": "Ta", "second": "Ti", "second_percent": 43, "third": null, "third_percent": 0, "fourth": null, "fourth_percent": 0}, "nominal_atomic_percent": {"O": 69.56, "Ta": 17.35, "Ti": 13.09}, "method": "One cell of this glass, which learned potentials quenched from the melt and DFT then relaxed. One cell's values scatter about the glass's. Springs kept the hot anions from pairing. So fast a quench leaves more disorder than a real glass has, and the composition may really crystallise or unmix. VASP then calculated the cells in r²SCAN+rVV10 at one k-point, without spin. A cell counts as relaxed if no force is over 0.15 eV/Å. A learned potential proposes how the ions follow a strain or a field, and directions in which it slides are pinned. That can leave one cell's modulus a fifth too high. The moduli are Voigt's averages, an upper bound. Neighbours are counted within 1.32 times the cation's usual distance to its three nearest anions, and their means are over the cations. The mean bond length averages each kind of bond's median. The formation energy is from the elements' crystals and molecules, whose runs had their own cutoff and k-meshes, with no correction. The electrons' responses are plain r²SCAN's. The spectrum is of independent electrons on a finer mesh, with the empty bands raised by HSE06's shift. Tauc's line is fitted where α is 30,000 to 200,000 per cm, and no gap is given where it ends well below the cells' lowest transitions. The index is at 633 nm, from ε∞ in a finite field, with that spectrum's dispersion.", "check_against_measurements": {"summary": "Against measurements on dense films and bulk glasses of oxides and oxynitrides, this method's mean error, and its root-mean-square error in a change, were: density 1% low and 5% (45 cases); Young's modulus 18% low and 21% (29 cases); index 1% high and 3% (34 cases); dielectric constant κ 3% low and 37% (76 cases); Tauc gap 13% low and 23% (31 cases, and 1 with no value). Over amorphous materials of all sorts, they were 1% high and 2% for 50 bond lengths, and 1% high and 13% for 53 coordination numbers. No formation energy or thermal conductivity was compared.", "properties": {"density": {"bar": "met", "least_change_taken_as_resolved": "12%"}, "Young's modulus": {"bar": "missed, with an error in a change of 21% (23% among films), against a bar of 11% and 64% for predicting no change", "least_change_taken_as_resolved": "26%"}, "refractive index": {"bar": "missed, with an error in a change of 4.1% among films, against a bar of 3.5% and 19% for predicting no change", "least_change_taken_as_resolved": "7%"}, "dielectric constant κ": {"bar": "missed, with an error in a change of 37% (45% among films), against a bar of 15% and 90% for predicting no change", "least_change_taken_as_resolved": "57%"}, "Tauc gap": {"bar": "missed, with an error in a change of 23%, against a bar of 9% and 39% for predicting no change", "least_change_taken_as_resolved": "26%"}, "mean bond length": {"bar": "missed, with an error in a change of 2.7% among films, against a bar of 2% and 22% for predicting no change", "least_change_taken_as_resolved": "4%"}, "mean coordination number": {"bar": "missed, with an error in a change of 13% (15% among films), against a bar of 10% and 69% for predicting no change", "least_change_taken_as_resolved": "17%"}}}, "atoms_in_the_cell": {"O": 71, "Ta": 18, "Ti": 13}, "density_g_per_cm3": 6.216, "youngs_modulus_gpa": 81.125, "mean_coordination": 5.387, "mean_bond_length_angstrom": 1.919, "formation_energy_ev_per_atom": -3.117, "static_dielectric_constant": 23.674, "refractive_index": 2.189, "tauc_gap_ev": 4.388, "bulk_modulus_gpa": 63.623, "shear_modulus_gpa": 31.505, "electronic_dielectric_constant": 4.566, "hse06_gap_between_levels_at_gamma_ev": 4.401, "failures": [], "structure_from_the_learned_potential": {"cubic_cell_side_angstrom": 11.031, "positions_angstrom": {"O": [[1.761, 0.452, 9.096], [3.421, 7.649, 4.811], [0.01, 6.167, 5.922], [4.894, 7.072, 8.007], [9.509, 5.477, 3.174], [9.151, 2.482, 3.162], [10.482, 7.449, 1.895], [7.091, 4.166, 3.86], [3.487, 7.999, 10.124], [2.305, 6.351, 6.786], [4.623, 8.182, 2.34], [0.847, 9.271, 10.237], [1.43, 3.886, 7.229], [5.245, 4.409, 10.298], [6.971, 6.699, 3.16], [8.252, 4.398, 6.008], [2.754, 1.875, 6.63], [7.59, 7.83, 6.985], [10.287, 10.881, 2.714], [9.125, 8.246, 9.949], [6.314, 7.759, 10.157], [1.822, 1.459, 1.707], [4.803, 3.393, 5.271], [5.491, 9.587, 7.23], [4.692, 5.584, 3.175], [10.132, 8.497, 7.12], [4.913, 6.39, 0.642], [0.556, 6.891, 8.738], [4.918, 10.702, 2.661], [8.402, 3.28, 9.816], [8.051, 8.435, 1.45], [10.03, 4.556, 8.34], [0.199, 1.63, 7.204], [7.403, 5.444, 0.851], [10.075, 2.315, 0.591], [3.779, 1.804, 3.365], [4.252, 10.629, 9.297], [3.293, 3.814, 1.047], [10.568, 3.494, 5.162], [10.029, 10.556, 8.599], [6.052, 9.823, 0.468], [6.203, 1.158, 4.475], [10.364, 5.245, 0.258], [4.451, 1.307, 0.879], [2.857, 5.479, 9.373], [5.857, 3.19, 1.748], [2.323, 8.869, 8.06], [10.196, 10.665, 5.582], [2.001, 6.205, 0.837], [0.801, 3.093, 9.706], [3.261, 9.856, 0.575], [6.147, 8.913, 4.653], [6.269, 3.924, 7.489], [4.151, 10.813, 5.216], [9.063, 8.358, 4.286], [8.921, 10.867, 0.277], [6.078, 1.642, 9.691], [7.395, 0.93, 1.941], [5.696, 6.222, 5.545], [1.345, 6.293, 3.501], [1.111, 1.154, 4.618], [7.915, 10.533, 6.396], [7.551, 5.604, 8.934], [0.843, 8.81, 4.963], [2.172, 3.59, 4.327], [2.048, 10.111, 3.106], [3.492, 2.533, 9.366], [8.481, 2.065, 7.494], [0.788, 3.978, 2.171], [7.103, 9.951, 9.074], [5.433, 1.102, 6.923]], "Ta": [[0.474, 10.56, 4.131], [3.164, 0.108, 1.989], [6.216, 4.966, 2.33], [1.92, 2.18, 8.433], [3.09, 7.101, 8.388], [7.851, 9.456, 10.858], [9.251, 1.154, 1.801], [10.666, 8.601, 8.989], [8.114, 3.928, 8.008], [8.793, 7.345, 2.783], [9.661, 0.613, 7.175], [5.111, 7.423, 4.049], [5.708, 1.385, 2.672], [6.215, 4.474, 5.677], [1.564, 7.134, 5.106], [0.481, 5.817, 1.805], [10.174, 3.704, 10.319], [4.769, 8.458, 0.497]], "Ti": [[2.341, 3.034, 2.485], [4.207, 1.6, 5.539], [1.194, 2.833, 5.566], [9.151, 3.992, 4.235], [8.766, 8.919, 6.055], [5.881, 10.493, 5.594], [2.522, 9.88, 9.599], [0.476, 5.475, 7.479], [6.352, 8.293, 8.153], [4.861, 2.553, 10.611], [5.704, 0.21, 8.554], [6.486, 5.811, 10.355], [3.462, 5.328, 0.062]]}}, "structure_relaxed_by_dft": {"cubic_cell_side_angstrom": 11.024, "positions_angstrom": {"O": [[1.787, 0.429, 9.09], [3.426, 7.658, 4.832], [11.008, 6.195, 5.927], [4.898, 7.043, 8.013], [9.51, 5.477, 3.152], [9.156, 2.468, 3.19], [10.479, 7.472, 1.883], [7.087, 4.194, 3.821], [3.493, 7.945, 10.137], [2.3, 6.318, 6.792], [4.64, 8.182, 2.339], [0.852, 9.248, 10.263], [1.408, 3.881, 7.236], [5.272, 4.412, 10.278], [6.953, 6.69, 3.148], [8.229, 4.363, 5.993], [2.757, 1.895, 6.642], [7.623, 7.829, 6.956], [10.279, 10.864, 2.726], [9.108, 8.214, 9.929], [6.304, 7.757, 10.156], [1.829, 1.475, 1.698], [4.788, 3.377, 5.229], [5.513, 9.556, 7.2], [4.665, 5.594, 3.185], [10.165, 8.495, 7.119], [4.963, 6.36, 0.676], [0.536, 6.859, 8.743], [4.919, 10.697, 2.652], [8.324, 3.369, 9.844], [8.03, 8.415, 1.435], [9.986, 4.543, 8.331], [0.204, 1.606, 7.207], [7.433, 5.46, 0.826], [10.019, 2.354, 0.6], [3.766, 1.805, 3.34], [4.284, 10.556, 9.289], [3.299, 3.819, 1.026], [10.565, 3.53, 5.168], [10.019, 10.54, 8.636], [6.057, 9.846, 0.449], [6.195, 1.152, 4.473], [10.383, 5.274, 0.248], [4.469, 1.316, 0.869], [2.85, 5.444, 9.383], [5.846, 3.21, 1.751], [2.306, 8.827, 8.078], [10.182, 10.661, 5.591], [2.024, 6.24, 0.865], [0.758, 3.074, 9.692], [3.264, 9.849, 0.568], [6.162, 8.904, 4.632], [6.234, 3.914, 7.454], [4.144, 10.804, 5.212], [9.072, 8.353, 4.272], [8.924, 10.86, 0.283], [6.09, 1.624, 9.674], [7.392, 0.947, 1.952], [5.706, 6.235, 5.557], [1.338, 6.3, 3.515], [1.12, 1.151, 4.629], [7.919, 10.53, 6.403], [7.523, 5.664, 8.85], [0.87, 8.823, 5.005], [2.167, 3.579, 4.325], [2.036, 10.096, 3.086], [3.49, 2.531, 9.363], [8.467, 2.049, 7.556], [0.779, 3.985, 2.166], [7.117, 9.925, 9.048], [5.432, 1.094, 6.926]], "Ta": [[0.475, 10.547, 4.146], [3.165, 0.106, 2.002], [6.185, 5.011, 2.268], [1.898, 2.174, 8.434], [3.095, 7.064, 8.39], [7.849, 9.445, 10.845], [9.249, 1.142, 1.797], [10.664, 8.589, 8.998], [8.064, 3.922, 8.004], [8.787, 7.333, 2.771], [9.64, 0.597, 7.202], [5.105, 7.41, 4.056], [5.696, 1.408, 2.661], [6.205, 4.469, 5.625], [1.567, 7.133, 5.128], [0.483, 5.837, 1.815], [10.134, 3.733, 10.308], [4.782, 8.458, 0.497]], "Ti": [[2.331, 3.047, 2.476], [4.216, 1.603, 5.573], [1.181, 2.837, 5.57], [9.135, 3.985, 4.217], [8.799, 8.922, 6.047], [5.879, 10.475, 5.555], [2.521, 9.852, 9.618], [0.429, 5.462, 7.475], [6.369, 8.265, 8.123], [4.867, 2.556, 10.584], [5.723, 0.186, 8.553], [6.51, 5.808, 10.313], [3.46, 5.351, 0.079]]}}, "run_times": ["melt and quench on the learned potential PET-MAD-S 1.6 (with VASP's single points, to correct its pressure), 6 runs (98 to 102 atoms): 4,567 to 12,454 s each on 4 vCPUs (AMD EPYC, Intel Xeon).", "r²SCAN+rVV10 relaxation in VASP, 6 runs (98 to 102 atoms): 678 to 2,028 s each on 16 vCPUs (AMD EPYC, Intel Xeon).", "r²SCAN response to a field in VASP, 4 runs (98 to 102 atoms): 1,028 to 2,918 s each on 16 vCPUs (AMD EPYC, Intel Xeon).", "r²SCAN+rVV10 force constants in VASP, 4 runs (98 to 102 atoms): 632 to 1,084 s each on 16 vCPUs (AMD EPYC, Intel Xeon).", "r²SCAN+rVV10 elastic constants in VASP, 6 runs (98 to 102 atoms): 911 to 2,391 s each on 16 vCPUs (AMD EPYC, Intel Xeon).", "HSE06 levels in VASP, 4 runs (98 to 102 atoms): 230 to 452 s each on 16 vCPUs (AMD EPYC, Intel Xeon).", "r²SCAN optical spectrum in VASP, 4 runs (98 to 102 atoms): 550 to 944 s each on 16 vCPUs (AMD EPYC, Intel Xeon)."]}